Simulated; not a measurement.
{"formula": "Nd2CuO4", "space_group": "I4/mmm", "property": "the optical frequencies, with the atoms that move in each", "method": {"name": "lattice dynamics at Γ, starting from the crystal as relaxed in B3LYP", "program": "our DFT code", "run_in": "B3LYP", "as_run": ["Our DFT code calculated the vibrations at Γ by perturbation theory in B3LYP, for the relaxed crystal, in its magnetic order and averaged over that order's domains. The force constants come from a coarser k-mesh than usual, on which soft polar vibrations come out too soft."], "in_general": "The harmonic frequencies at the zone centre of the primitive cell are calculated in the ground state's own method and magnetic order, for a metal or an insulator. They leave out the longitudinal shift, anharmonicity and the rest of the zone, so they can't show that a crystal is stable. Against 15 or more crystals' measurements, r²SCAN's and HSE06's highest frequency was typically 2 or 3% off, more if soft. Our DFT code gives the force constants, or VASP the forces on displaced atoms, from which our own scripts take them. The scripts impose the crystal's symmetry and the acoustic sum rule, and find the modes.", "caveats": ["Our PAW files hold the 4f electrons of Nd in the core, as those of a trivalent ion, so its 4f moments and levels are left out unless a method treats that shell by name."]}, "notes": ["Our DFT code calculated the vibrations at Γ by perturbation theory in B3LYP, for the relaxed crystal, in its magnetic order and averaged over that order's domains. The force constants come from a coarser k-mesh than usual, on which soft polar vibrations come out too soft."], "values": {"lowest_optical_vibration_at_Γ_in_cm⁻¹": 112, "highest_vibration_at_Γ_without_the_longitudinal_shift_in_cm⁻¹": 509}, "structure": {"cell": {"a": 3.991, "c": 12.395}, "sites": [["Nd", "4e", 0, 0, 0.3503], ["Cu", "2a", 0, 0, 0], ["O", "4c", 0, 0.5, 0], ["O", "4d", 0, 0.5, 0.25]], "relaxed_in": "B3LYP", "starting_structure": "a measured one from the Crystallography Open Database"}, "notes_on_the_results": {"notes": ["Optical vibrations at Γ in cm⁻¹, each with the element that has the largest share of its kinetic energy: 112 (×2, 48% Cu), 122 (×2, 99% Nd), 134 (70% Cu), 226 (100% Nd), 251 (100% O), 259 (81% O), 278 (×2, 75% O), 336 (100% O), 346 (×2, 88% O), 467 (×2, 92% O), 501 (×2, 99% O), 509 (97% O). In a polar crystal these are the transverse frequencies.", "Each element's frequency in cm⁻¹, if one of its atoms moved in every primitive cell, all in step, with the other atoms held, as a root mean square over sites and directions: Nd 144, Cu 197 and O 378. That leaves out the forces between an atom and its own copies, the nearest 4.0 Å away, so an atom that moved alone could be far faster. The root mean square of all the frequencies at Γ, with the three acoustic ones as zero, is 305 cm⁻¹."]}, "run_times": {"this_calculation": ["Our DFT code, B3LYP DFPT Γ-point phonons with their ground state (14 atoms, 3×3×3 k-mesh, spin-polarised): 11 min on 32 vCPUs (AMD EPYC)."]}}